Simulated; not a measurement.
{"formula": "FeTiO3", "space_group": "R-3", "property": "relaxed structure and ground state", "method": {"name": "AM05", "program": "VASP 6.6.1", "in_general": "The crystal is relaxed with density functional theory in VASP, a plane-wave PAW code, using AM05, a GGA functional, with spin. DFT starts from a learned potential's guess (PET-MAD or PET-OMat) where that lies near the starting structure, and from the starting structure too where the guess goes far. A few collinear magnetic orders are tried wherever a moment survives, and the relaxation keeps the starting symmetry unless such an order lowers it. All this is at 0 K, for perfectly ordered crystals, without zero-point energy, spin–orbit coupling, a Hubbard U or long-range dispersion forces. VASP gives the energies, forces and stresses, and our own optimiser moves the atoms and the cell, with the stress corrected for the finite cutoff.", "caveats": ["The ground state's runs didn't search the filling of the open d or f shell, so a state of lower energy, perhaps with a gap, may have been missed."]}, "structure": {"cell": {"a": 5.02, "c": 13.898}, "sites": [["Fe", "6c", 0, 0, 0.1494], ["Ti", "6c", 0, 0, 0.3519], ["O", "18f", 0.017, 0.3639, 0.92]], "relaxed_in": "AM05", "starting_structure": "a measured one from the Crystallography Open Database", "before_relaxation": {"space_group": "R-3", "cell": {"a": 5.088, "c": 14.091}, "sites": [["Fe", "6c", 0, 0, 0.1446], ["Ti", "6c", 0, 0, 0.3536], ["O", "18f", 0.0162, 0.373, 0.9217]]}}, "values": {"volume_Å3_per_atom": 10.11, "density_g_per_cm3": 4.98, "band_gap_eV": 0.0, "magnetic_order": "ferromagnetic", "net_spin_moment_μB_per_formula_unit": 4.0, "largest_atomic_spin_moment_μB": 3.33}, "measured": ["Measured at an unlisted temperature: a = 5.088 Å and c = 14.091 Å (Yamanaka et al., Physics and Chemistry of Minerals, 2007; COD 9010912). The relaxed volume is 4.0% smaller. In the measured cell, the relaxed fractional coordinates put every atom within 0.07 Å of its measured place."], "notes_on_the_results": {"notes": ["Relaxed FeTiO₃: space group R-3, 10 atoms in the primitive cell, 10.11 Å³ per atom, 4.98 g/cm³", "Neighbours: Fe has 6 O (3 at 2.03 and 3 at 2.12 Å) [FeO₆ octahedron, angles 79 to 99°]. Ti has 6 O (3 at 1.89 and 3 at 2.07 Å) [TiO₆ octahedron, angles 81 to 101°]. O has 2 Ti at 1.89 and 2.07 Å and 2 Fe at 2.03 and 2.12 Å. The shortest Fe–Ti distance is 2.81 Å, Fe–Fe 2.94 Å and Ti–Ti 2.94 Å.", "Elemental O couldn't be calculated in AM05, so there is no formation energy.", "Magnetism: ferromagnetic, with a net moment of 4.00 μB per formula unit (μ₀M = 0.922 T). The moments within atomic spheres, whose radii are about 0.4 of each atom's shortest bond and so grow with it, are Fe 3.33, O 0.11 μB.", "This is the lowest state found from 14 collinear starts. On the structure relaxed from parallel spins, rougher runs with fewer k-points give the states these energies in meV per Fe, by the share of Fe–Fe pairs that are opposed: parallel, 0; none at 2.94 Å and half at 4.15 Å, +17.3; none at 2.94 Å and all at 4.15 Å, +39; 1/3 at 2.94 Å and all at 4.15 Å, +72; all at 2.94 Å and all at 4.15 Å, +249. With each relaxed and with the full k-points, the best other state of short period lies 37 meV per Fe higher. An order that turns over less often, as with two layers up and two down, or unevenly, as with one spin in four, lies closer to parallel spins, at +15.2 meV per Fe with the full k-points, but isn't counted as the best other state. The list leaves out further states, from +73 up.", "The Fe ions lie on a symmetry axis with their d level partly filled. Uniform strains that split it led to no clearly lower state, but no run started from a Jahn–Teller distortion that alternates from ion to ion. So AM05 could have missed a gap that needs such a distortion, or an order of the orbitals or charges.", "Band gap (AM05): none, so it is a metal. The density of states at the Fermi level, averaged over about 0.1 eV, is 0.44 per eV per atom. Its spin polarisation is 100%, in favour of the minority spin. It is a half-metal: the majority spin has a gap of 1.70 eV, with the Fermi level 0.84 eV above the gap's lower edge."]}, "run_times": {"this_calculation": ["VASP, AM05 single point, 14 runs (10 atoms): from 38 s (4×4×4 k-mesh, spin-polarised, light settings) to 3.7 min (8×8×8 k-mesh, spin-polarised) on 16 vCPUs, summing to 20 min.", "VASP, AM05 single point, 9 runs (spin-polarised): from 69 s (20 atoms, 81 k-points, light settings) to 25 min (40 atoms, 128 k-points) on 32 vCPUs, summing to 62 min.", "The learned potential PET-OMat, finite-difference Hessian to precondition DFT's relaxation, 5 runs: from 7 s to 10 s (both of those: 10 atoms) on 4 vCPUs (AMD EPYC), summing to 45 s.", "VASP, AM05 relaxation, 3 runs (10 atoms, 6×6×6 k-mesh): from 2.6 min (3 steps) to 7.7 min (spin-polarised, 5 steps) on 16 vCPUs, summing to 15 min.", "VASP, AM05 relaxation, 2 runs (spin-polarised, 4 steps): 17 min (20 atoms, 256 k-points) and 52 min (40 atoms, 64 k-points) on 32 vCPUs (AMD EPYC).", "VASP, AM05 single point with band energies (10 atoms, 8×8×8 k-mesh, bands at 307 k-points, spin-polarised): 10 min on 16 vCPUs (AMD EPYC).", "Together these used 82 vCPU-hours."]}}